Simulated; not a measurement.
{"formula": "MnAlW2O8", "space_group": "P-1", "property": "orbital make-up of the electronic states", "method": {"name": "r²SCAN+U (U = 1.7 eV on Mn and 3 eV on W), with Löwdin's projections of the states", "program": "our DFT code", "known_error": "In our tests on eleven compounds of Cr to Ni, VASP's U, which acts on other orbitals than our DFT code's, gave the d states 1 to 9 points more of the valence edge, in one made the lowest empty state another band's, and moved the d states' centre up by up to 0.4 eV and the anion's p down by up to 0.6 in the five where those were compared, while another choice of orbitals often changes a share by 10 to 60% of itself."}, "notes": ["Our DFT code projects the states on free atoms' orbitals, made orthogonal by Löwdin's method, and our own script averages over energy, so counts and shares are approximate.", "A shell's centre is the mean energy of the middle 80% of its filled states, over all its element's atoms, and its marks are the means around their 10% and 90% points. Its count includes its share of the bonds, so a formally empty shell has one too.", "What a shell has below the lowest energy that is counted, as in the 2s bands of N, O and F, is left out, so its count can be short.", "Energies are from the valence-band top, and states are counted down to −12 eV. A shell may have gaps between its marks, so its centre is a mean and needn't be a level. Weight in a distant band can pull a mark far out, and the centre too.", "The U lowers the filled states of the shell that it acts on and raises the empty ones, so these figures depend on its size.", "The shares of the highest filled and the lowest empty state are means over any states that are degenerate with them. Those within 0.3 eV can differ, since a flatter band nearby can outweigh that state.", "The rest of the states lies in shells that aren't named, such as most elements' outer s, or in no orbital, as between the atoms. Most metals' empty p shells aren't projected on, so their neighbours' counts and shares take in part of that weight.", "These states are calculated without spin–orbit coupling, which would split W 5d.", "The remaining notes are on the crystal's structure and ground state.", "The gap in r²SCAN+U may be too narrow, but a U on Mo or W can also open a gap in a crystal that is really a metal.", "The magnetic orders were compared without spin–orbit coupling, which is strong on W, and can change which is lowest.", "r²SCAN+U can choose the wrong magnetic order, or give one to a crystal that really has none."], "caution": "The crystal's structure or ground state is in some doubt; see the notes after the results.", "structure": {"cell": {"a": 5.015, "b": 5.603, "c": 9.17, "alpha": 90.35, "beta": 88.59, "gamma": 88.92}, "sites": [["Mn", "2i", 0.2447, 0.1538, 0.2592], ["Al", "2i", 0.2533, 0.1626, 0.7402], ["W", "2i", 0.2444, 0.6766, -0.0028], ["W", "2i", 0.2449, 0.6621, 0.496], ["O", "2i", 0.0594, 0.3853, 0.1095], ["O", "2i", 0.0667, 0.8546, 0.1355], ["O", "2i", 0.0811, 0.3818, 0.6227], ["O", "2i", 0.1275, 0.8918, 0.6312], ["O", "2i", 0.3797, 0.8981, 0.8767], ["O", "2i", 0.4141, 0.3871, 0.3945], ["O", "2i", 0.4268, 0.3861, 0.8915], ["O", "2i", 0.4266, 0.8609, 0.3548]], "relaxed_in": "r²SCAN+U (U = 1.7 eV on Mn and 3 eV on W)", "starting_structure": "a calculated one from the Materials Project"}, "values": {"filled_shells": {"Mn 3d": {"electrons_per_atom": 5.1, "centre_eV": -2.98, "lower_mark_eV": -6.0, "upper_mark_eV": -0.9}, "Al 3p": {"electrons_per_atom": 0.6, "centre_eV": -6.52, "lower_mark_eV": -8.2, "upper_mark_eV": -3.9}, "W 5d": {"electrons_per_atom": 3.1, "centre_eV": -5.91, "lower_mark_eV": -8.1, "upper_mark_eV": -1.4}, "O 2p": {"electrons_per_atom": 5.0, "centre_eV": -4.91, "lower_mark_eV": -7.6, "upper_mark_eV": -2.6}}, "shares_within_0.3_eV_of_the_valence_band_top_percent": {"W 5d": 53, "O 2p": 39, "Mn 3d": 3, "Al 3p": 1, "the rest": 4}, "shares_within_0.3_eV_of_the_conduction_band_bottom_percent": {"W 5d": 70, "O 2p": 21, "Mn 3d": 2, "Al 3p": 1, "the rest": 5}, "shares_of_the_highest_filled_state_percent": {"W 5d": 48, "O 2p": 43, "Mn 3d": 4, "Al 3p": 1, "the rest": 3}, "shares_of_the_lowest_empty_state_percent": {"W 5d": 74, "O 2p": 17, "Mn 3d": 1, "Al 3p": 1, "the rest": 6}}, "ground_state": {"method": "r²SCAN+U", "program": "our DFT code", "energy_above_hull_meV_per_atom": 72, "magnetic_order": "antiferromagnetic"}, "notes_on_the_results": {"notes": ["The remaining notes are on the crystal's structure and ground state.", "The electrons with a U may settle in several states, and this is the lowest that a search found in this cell.", "A U works against bonds between atoms of Mo or W, and favours moments in their place. In this crystal, atoms of Mo or W have moments, and their polyhedra share edges or faces. Not all such neighbours really bond. But if these do, their moments, their couplings and the gap may be false, and a form with shorter bonds may be more stable. An oxide may also seem much more stable than it is: of 36 with such moments, the U lowered the energy above the hull in 28, and by over 100 meV per atom in 11."]}, "run_times": {"this_property": ["Our DFT code, r²SCAN+U single point with density of states (48 atoms, 45 k-points, 360-point k-mesh for the density of states, spin-polarised): 8.4 min on 16 vCPUs (AMD EPYC)."]}}